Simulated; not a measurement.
{"formula": "GeSi", "space_group": "Pmma", "property": "elastic stiffness", "method": {"name": "r²SCAN, from the stresses under strains of about 1% with the atoms relaxed, at 0 K", "program": "dft", "known_error": "In our tests of r²SCAN on semiconductors and insulators without moments, the bulk modulus was typically 6% from the measured one (167 crystals), and the shear modulus 4%, mostly too high (57)."}, "notes": ["The constants are the independent ones, in Voigt's notation, with x along a and y in the plane of a and b.", "The first three moduli are a polycrystal's, as Hill's means of Reuss's and Voigt's bounds, and they give the sound speeds and the Debye temperature. The hydrostatic bulk modulus is a single crystal's, in the limit of zero pressure. The minimum conductivity is Cahill's estimate of what vibrations alone would carry in the same solid fully disordered, at high temperature, and isn't the crystal's.", "An elastically stable crystal can still have unstable vibrations."], "values": {"bulk_modulus_GPa": 84.4, "shear_modulus_GPa": 62.8, "young_modulus_GPa": 151, "poisson_ratio": 0.2, "elastically_stable": true, "elastic_constants_GPa": {"C11": 177, "C12": 24.7, "C13": 52.0, "C22": 177, "C23": 52.8, "C33": 147, "C44": 75.2, "C55": 75.3, "C66": 47.6}, "density_g_per_cm3": 3.91, "hydrostatic_bulk_modulus_GPa": 84.4, "bulk_modulus_bounds_GPa": [84.4, 84.4], "shear_modulus_bounds_GPa": [61.2, 64.4], "universal_anisotropy_index": 0.26, "bulk_over_shear_modulus": 1.35, "young_moduli_along_x_y_z_GPa": [158, 158, 120], "linear_compressibilities_along_x_y_z_per_TPa": [3.94, 3.9, 4.01], "longitudinal_sound_speed_km_per_s": 6.55, "transverse_sound_speed_km_per_s": 4.0, "mean_sound_speed_km_per_s": 4.42, "debye_temperature_K": 474, "minimum_lattice_thermal_conductivity_W_per_m_K": 1.1}, "structure": {"cell": {"a": 3.922, "b": 3.927, "c": 5.549}, "sites": [["Ge", "2e", 0.25, 0, 0.1306], ["Si", "2f", 0.25, 0.5, 0.38]], "relaxed_in": "r²SCAN", "starting_structure": "a calculated one from the Alexandria database"}, "ground_state": {"method": "r²SCAN", "program": "dft", "energy_above_hull_meV_per_atom": 10, "magnetic_order": "none"}, "notes_on_the_results": {"notes": ["The remaining notes are on the crystal's structure and ground state.", "At its size, the gap in r²SCAN is typically 20 to 40% too narrow, by our tests, and can be under half the real one."]}, "run_times": {"this_property": ["r²SCAN relaxation in a fixed cell for the elastic constants, 6 runs (4 atoms, 576 k-points): from 6 s (3 steps) to 9 s (5 steps) on 16 vCPUs (AMD EPYC), summing to 42 s."]}}